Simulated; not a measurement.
{"defect": "a dangling bond on C, backed by three Si", "passivant": "H", "place": "0.9 Å into the 4H-SiC from interface 2, the C face, (000-1), of 4H-SiC under SiO₂", "stack": "SiO₂ on the polar faces of 4H-SiC", "series": ["one dangling bond's passivants (at H184, a dangling bond on C, backed by three Si) in a stack of SiO₂ on the polar faces of 4H-SiC, by the passivant", "H on the dangling bonds in a stack of SiO₂ on the polar faces of 4H-SiC"], "model": "The clean cell has 282 atoms and is 11.1 × 11.1 Å in the plane. It repeats 15 Å of 4H-SiC and 11 Å of amorphous SiO₂, with no vacuum. In the plane the 4H-SiC has r²SCAN's lattice constant (a = 3.078 Å). The film is one small, fully bonded network of about 2.2 g/cm³, which stands in for the glass. Interface 1 has 11 Si–O bonds to the film, with one C adatom on three Si. Interface 2 has eight C–Si and three C–O bonds to the film. The cell is one of 48 networks that were annealed by switching bonds under a model of springs, with eight H atoms on chosen sorts of site. The learned potential PET-MAD relaxed the lowest, and r²SCAN chose among eight for a low energy, a clean gap, a small field in the channel and a usual density. The cell was aged until 47 anneals and pushes with PET-MAD proposed nothing that r²SCAN put 0.01 eV lower. r²SCAN then relaxed its atoms and its period. A real interface has many local structures, and this is only one.", "method": "Plane-wave PAW DFT in our DFT code, with waves that fade out about a cutoff of 510 eV and end at 561, the one k-point (¼, ¼, ¼) and 0.01 eV of Gaussian smearing. The meta-GGA r²SCAN and the screened hybrid HSE06 each relaxed all the atoms, at a fixed lattice. The learned potential PET-MAD, which knows no charge, relaxed 12 starts of the bare defect and 13 with the passivant, and proposed their forms. Rough neutral single points, and then the relaxed states' orbitals, suggested which charges could be stable with the Fermi level between about -1.6 and 4.7 eV on HSE06's scale below. No charge past ±4 was tried, nor past ±2 in a cell that differs from the clean one only by an O atom or an added H. r²SCAN relaxed the likeliest forms, and any that were built by rule, with the charge +1, 0 or −1 when bare and 0 with the passivant. In each charge that the passivated one held, it also relaxed any new form among the lowest two that another learned potential found from those forms and 32 or more distortions. HSE06 relaxed the lowest of them, and further starts. Each charge's lowest state was then solved again with a free spin and a search for lower electronic states. A charge counts only if it stays at the defect, and its periodic images are removed by this study's own solution of Komsa and Pasquarello's model for layered dielectrics. The single points are only of the charges that HSE06 holds. So small a cell can't show a shallow level. A layer's band edges are calculated apart, in the same functional on a k-mesh, and lined up by the potential at its inner atoms. They are the bulk material's, and lack a thin layer's confinement, though a monolayer's are those of the lone sheet. A crystal's have r²SCAN's shift from spin–orbit coupling, which nothing else has, and a glass's lie in the tails of its bands. No energy has vibrations or temperature.", "known_errors": "Against 10 measured activation energies of H₂'s reaction with dangling bonds and of the H's loss, with zero-point terms, HSE06 was 0.35 eV off on average (16% of their size). That missed our marks, but beat predicting no change between like cases. The others' mean misses were: HISS 0.36 eV (17%), r²SCAN 0.39 eV (18%). At the Si and Ge of a channel, its barriers counted from H₂ in the gas were on average 0.33 eV too low (21%), and its energies to free an H atom 0.48 eV too high (18%). Some of the measured barriers count from H₂ dissolved in the oxide, which could move that first error by 0.1 eV (6%) either way. Those are all in Si, SiGe, SiC or SiO₂, and no other material's, passivant's or step's energy was checked. r²SCAN's anharmonic X–H stretches were on average 2.6% from 12 measured ones, some of them on free surfaces. That failed our check, as it did no better between like cases than predicting no change. Against 10 measured levels of dangling bonds at Si and SiC under SiO₂, HSE06 was 0.58 eV off on average (28% of the gap). That failed our check, as it did no better between like cases than predicting no change. On Si its +1/0 levels were on average 0.31 eV too low (28%), and its 0/−1 levels 0.13 eV too high (12%). On SiC those of a C adatom over a second-layer C, which may not be the measured centre, were 2.01 eV too high (62%). On the hollow site, which was tried afterwards, its +1/0 level was 0.43 eV too low (13%), and its 0/−1 level 0.92 eV too high (28%). Against 46 measured levels of main-group defects in bulk crystals, placed in the middle of such stacks' channels, HSE06 gave a value for 43, and was 0.13 eV off on average (7% of the gap). That missed our marks, but beat predicting no change between like cases. Against 24 measured levels of transition metals placed likewise, HSE06 was 0.18 eV off on average (13% of the gap). That passed our check. Against 9 measured levels in insulators, which are less surely assigned, HSE06 gave a value for 7, and was 0.54 eV off on average (8% of the insulator's calculated gap), mostly too low. That missed our marks, but beat predicting no change between like cases. Against 36 measured valence offsets at insulators, HSE06 was 0.73 eV off on average (36% of their size), mostly too low. That missed our marks, but beat predicting no change between like cases. HSE06's isotropic hyperfine couplings were a median of 22% from 9 measured ones. That missed our marks, but beat predicting no change between like cases. This stack's HSE06 barrier for holes from 4H-SiC into amorphous SiO₂, at its (0001) face, is 0.64 eV (23%) under the median of 4 laboratories' measurements, which span 1.1 eV. This stack's HSE06 barrier for electrons from the valence edge of 4H-SiC into amorphous SiO₂, at its (0001) face, is 0.72 eV (12%) under one laboratory's measurement. A 4×4 k-mesh moved r²SCAN's formation energies of seven defects by up to 0.03 eV (about 1%) in a stack on Si that is 12 Å wide, and a Si vacancy's by 0.18 eV (about 5%) in one of 11 Å. The search for forms had one round unless the method says two, and it can miss a lower one, above all in a glass. After one round, a harder search put some charge over 0.1 eV lower in r²SCAN in 18 of 70 random defects, by 0.55 eV on average (19% of those formation energies) and up to 1.3. After two, a third round did so in 8 of 50 others, by 0.47 eV on average (23% of those formation energies) and up to 1.0. A state with fewer than two unpaired electrons had our DFT code's light search for lower electronic states, and its standard one lowered none of 180 such states. In 139 defects, VASP's r²SCAN levels on the same structures differed by 0.02 eV on average (0.8% of the first layer's HSE06 gap). In 73 cases drawn at random, a wider search from another seed found a passivated form over 0.1 eV lower in r²SCAN for 21, by up to 3.44 eV (74% of its binding energy). In 69 cases, VASP's r²SCAN binding energy on the same structures differed by 0.03 eV on average (0.5%).", "notes": ["The passivated site is the clean stack's own, which was built round this H.", "In each charge the search preferred forms in which the passivant stays as a cap on that atom. One with other bonds can be lower.", "The lone interstitial: In HSE06's charge +1 it brings the new bonds Si87–H283 and C102–H283. In HSE06's charge −1 it brings the new bonds Si76–H283, Si81–H283, Si87–H283 and Si116–H283.", "Bare: At a level outside the gap of 4H-SiC, one of the two charges would in time give its carrier to those bands. It stays at the defect here, since this thin cell's gap is wider or its own atoms hold it.", "With the passivant: No other charge was run, as no form had an orbital at the defect that could take one in that range. This cell can't show a shallow level."], "conventions": "Edges, levels and orbitals count from each functional's own valence edge of 4H-SiC, where that layer comes nearest to the bare defect, though a lone interstitial inside that layer counts from the edge at its own place. A built-in field makes that edge vary with depth, which moves any energy that changes the charge. A binding energy is what it takes to remove the passivant, and a reaction energy is negative where passivation gives energy off. An energy at an edge or at mid-gap has the Fermi level there in 4H-SiC, and each defect in its lowest held charge. Atoms keep their numbers in the clean stack, added ones follow those, and z runs across the layers. Each near atom is at its periodic image nearest the defect, so a bond may cross the cell's edge. An IAO charge is an atom's charge in our DFT code's intrinsic atomic orbitals.", "band_edges_eV": {"HSE06": {"4H-SiC": {"valence": 0.0, "conduction": 3.13}, "amorphous SiO₂": {"valence": -2.36, "conduction": 5.11}}, "HISS": {"4H-SiC": {"valence": 0.0, "conduction": 3.67}, "amorphous SiO₂": {"valence": -2.67, "conduction": 5.87}}, "TASK": {"4H-SiC": {"valence": 0.0, "conduction": 2.96}, "amorphous SiO₂": {"valence": -2.12, "conduction": 6.38}}, "r²SCAN": {"4H-SiC": {"valence": 0.0, "conduction": 2.6}, "amorphous SiO₂": {"valence": -1.92, "conduction": 4.44}}, "G₀W₀ from HSE06, in the bulk crystal, on HSE06's scale, with no like correction to the defect's levels": {"known_error": "G₀W₀'s edges aren't shown to be better than the hybrids'. It has no vertex terms or vibrations, its gap of Si is 1.41 eV, or 26% over the 1.12 measured at room temperature, and a start from r²SCAN made seven crystals' gaps 6 to 15% narrower.", "4H-SiC": {"valence": -0.68, "conduction": 3.01}}}, "binding_energy_eV": {"against a free H atom": {"with both in charge 0": {"HSE06": 4.43, "HISS": 4.45, "r²SCAN": 4.38}, "at the valence edge": {"HSE06": 4.43, "HISS": 4.45, "r²SCAN": 4.38}, "at mid-gap": {"HSE06": 4.43, "HISS": 4.45, "r²SCAN": 4.38}, "at the conduction edge": {"HSE06": 3.16, "HISS": 3.08, "r²SCAN": 3.25}}, "against interstitial H, as found at one place 7.0 Å into the 4H-SiC": {"at the valence edge, where HSE06 gives that the charge +1": {"HSE06": 2.75, "r²SCAN": 3.03}, "at mid-gap, where HSE06 gives that the charge +1": {"HSE06": 4.32, "r²SCAN": 4.33}, "at the conduction edge, where HSE06 gives that the charge −1": {"HSE06": 1.94, "r²SCAN": 2.09}}}, "reaction_energy_at_mid-gap_eV": {"exchanging atoms with H₂ molecules": {"HSE06": -2.16, "HISS": -2.18, "r²SCAN": -2.04}}, "effect on the gap of 4H-SiC": {"bare, it has a deep level in the gap; with the passivant, it is neutral across the gap": ["HSE06", "HISS", "r²SCAN"]}, "lowest_held_charges_as_the_Fermi_level_rises_through_that_gap": {"bare": {"HSE06": ["0", "−1"], "HISS": ["0", "−1"], "TASK": ["0", "−1"], "r²SCAN": ["0", "−1"]}, "passivated": {"HSE06": ["0"], "HISS": ["0"], "r²SCAN": ["0"]}}, "charge_transition_levels_eV": {"bare": {"+1/0": {"HSE06": -0.13, "HISS": -0.08, "TASK": -0.32}, "0/−1": {"HSE06": 1.87, "HISS": 2.3, "TASK": 1.47, "r²SCAN": 1.47}}, "passivated": "No deep level was found."}, "agreement_of_the_functionals": {"spread_of_the_binding_energy_at_mid-gap": "0.07 eV, or 2% of HSE06's binding energy", "all_give_the_reaction_with_the_elements_one_sign": true, "all_give_one_effect_on_the_gap": true}, "bare_at_mid-gap_in_HSE06": [{"charge": "0", "net_spin_moment_mu_B": 1, "atoms": [{"atom": "C9", "bonds_angstrom": {"Si22": 1.837, "Si23": 1.838, "Si25": 1.839}, "bond_angles_degrees": [112.6, 115.5, 117.3], "iao_charge": -0.82, "iao_charge_in_the_clean_stack": -1.0}], "largest_move_of_a_host_atom_angstrom": {"within 5 Å": 0.15, "beyond": 0.03}, "hirshfeld_spins": {"C9": 0.6}, "hyperfine_couplings_MHz": [{"atom": "C9", "isotope": "C-13", "isotropic": 103.5, "principal_values": [37.9, 38.0, 234.6]}, {"atom": "Si23", "isotope": "Si-29", "isotropic": 33.8, "principal_values": [32.8, 33.1, 35.5]}, {"atom": "Si22", "isotope": "Si-29", "isotropic": 31.5, "principal_values": [29.9, 31.2, 33.5]}, {"atom": "Si25", "isotope": "Si-29", "isotropic": 31.2, "principal_values": [29.7, 30.6, 33.4]}], "localised_orbitals": [{"eV": 2.34, "spin": "down", "filling": 0.0, "share_on_the_near_atoms": 0.87, "largest_shares": {"C9": 0.56}}], "included_correction_for_periodic_images_eV": 0.0}], "passivated_in_HSE06": [{"charge": "0", "net_spin_moment_mu_B": 0, "atoms": [{"atom": "C9", "bonds_angstrom": {"H184": 1.094, "Si22": 1.859, "Si25": 1.862, "Si23": 1.865}, "bond_angles_degrees": [107.6, 107.7, 107.8, 109.0, 111.4, 113.2], "iao_charge": -1.0, "iao_charge_in_the_clean_stack": -1.0}, {"atom": "H184", "bonds_angstrom": {"C9": 1.094}, "iao_charge": 0.21, "iao_charge_in_the_clean_stack": 0.21}], "distances_across_the_defect_angstrom": {"C9–H184": 1.09}, "largest_move_of_a_host_atom_angstrom": {"within 5 Å": 0.0, "beyond": 0.0}, "included_correction_for_periodic_images_eV": 0.0, "near_atoms_angstrom": {"H184": [0.01, -0.01, -0.55], "C9": [-0.01, 0.01, 0.55], "Si22": [-0.45, -1.71, 1.12], "Si25": [1.69, 0.44, 1.16], "Si23": [-1.31, 1.25, 1.06], "O249": [-1.16, 1.49, -1.91], "O258": [1.21, -2.36, -0.87], "O255": [-2.12, -0.8, -1.99], "C6": [0.92, -2.84, 0.5], "C7": [-2.99, 0.75, 0.27], "Si195": [-2.56, 0.67, -1.62], "C14": [2.14, 2.18, 0.57], "C5": [-2.11, -2.25, 0.42], "C13": [2.97, -0.83, 0.56], "Si201": [2.56, -1.38, -1.16], "O242": [2.6, -0.04, -2.1], "C38": [-1.32, 1.23, 2.96], "C37": [-0.45, -1.73, 3.0], "C40": [1.69, 0.47, 3.03]}}], "hydrogen's_vibrations_in_r²SCAN": {"charge": "0", "stretches_with_only_that_bond's_atoms_moving_per_cm": [{"bond": "C9–H184", "length_angstrom": 1.095, "with_H": {"harmonic": 3048, "anharmonic_fundamental": 2930}, "with_D": {"harmonic": 2238, "anharmonic_fundamental": 2174}}], "harmonic_modes_of_its_H_with_all_other_atoms_held_per_cm": [907, 994, 2942], "their_zero_point_energy_eV": {"H": 0.3, "D": 0.212}}, "run_times": ["r²SCAN relaxation in our DFT code, 24 runs (281 to 283 atoms): 43 to 201 s each on 16 vCPUs (AMD EPYC).", "search of the defect's forms with the learned potential PET-MAD, 4 runs (281 to 283 atoms): 258 to 900 s each on 16 vCPUs (AMD EPYC, Intel Xeon).", "r²SCAN single point with a search for lower states in our DFT code, 7 runs (281 to 283 atoms): 88 to 244 s each on 16 vCPUs (AMD EPYC).", "r²SCAN rough single points on the proposed forms in our DFT code, 10 runs (281 to 283 atoms): 24 to 120 s each on 16 vCPUs (AMD EPYC).", "HSE06 relaxation in our DFT code, 9 runs (281 to 283 atoms): 197 to 437 s each on 16 vCPUs (AMD EPYC).", "HSE06 single point with a search for lower states in our DFT code, 8 runs (281 to 283 atoms): 28 to 45 s each on one H200.", "HISS single point with a search for lower states in our DFT code, 4 runs (281 to 282 atoms): 47 to 63 s each on one H200.", "HISS single point with a search for lower states in our DFT code (281 atoms): 60 s on one H100.", "TASK single point with a search for lower states in our DFT code, 4 runs (281 to 282 atoms): 84 to 302 s each on 16 vCPUs (AMD EPYC).", "relaxations with a learned potential, and not DFT, 7 runs (282 to 283 atoms): 7 to 13 s each on one shared H100.", "r²SCAN single point with a search for lower states in our DFT code (282 atoms): 14 s on one H200.", "HSE06 relaxation in our DFT code (282 atoms): 19 s on one H200.", "r²SCAN displacements of hydrogen in our DFT code (282 atoms): 249 s on 16 vCPUs (AMD EPYC).", "HSE06 relaxation in our DFT code (283 atoms): 26 s on one H100."]}